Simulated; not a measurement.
{"fragment": "Ti(N(CH3)2)4", "formula": "TiC8H24N4", "face": "γ-TiAl(110)", "about": "Part of a network of reactions for the thermal atomic layer deposition of TiAl on itself. The slab was cut from the crystal at rev-vdW-DF2's lattice (a = 2.808, c = 4.064 Å), and is 8.4 Å thick, with its lowest 57% of atoms held and Al outermost. Its indices are those of the usual four-atom cell, whose a is √2 times that one. In rev-vdW-DF2 it had the lowest surface energy, by only 1 to 3%, of 8 endings of 5 low-index faces that aren't polar, each in its smallest cell, at chemical potentials midway between those of the film's equilibria with its two neighbouring solids. In rev-vdW-DF2's tests of this slab with Cl, CO and an adatom, a finer k-mesh than the energies' moved an energy of adsorption by up to 0.02 eV (1.3%), a wider cell (where the site was the same) by 0.02 eV (1.4%), and more held layers by 0.09 eV (6.0%), where the percentages are of those energies' mean size. The film is taken to be this form of the crystal, though it may grow in another, or be amorphous. The clean slab has no moment in rev-vdW-DF2, but r²SCAN+rVV10 has a magnetic state that is 5 meV an atom lower, which isn't used.", "method": "Plane-wave PAW DFT. rev-vdW-DF2 made the structures and vibrations, from starts that learned potentials proposed, and r²SCAN+rVV10, optB88-vdW and RPBE are single points on those structures. optB88-vdW is close kin to rev-vdW-DF2, so their agreement shows little, and RPBE has no dispersion, so it binds large fragments too weakly. A star marks what is adsorbed. Each fragment is alone in its cell on a clean face, where a film that grows is crowded and rough. Energies are electronic, with no zero-point energy unless they say so. The slab is Al64Ti48, with its lowest 64 atoms held, in a cell of 1.83 nm² by 27.5 Å, with a dipole correction. Its k-mesh is 2×2 shifted for structures and 2×2 shifted for energies, which are extrapolated from a Gaussian smearing of 0.2 eV. Each energy had a search for lower electronic states. rev-vdW-DF2's also tested for a magnet, and the other methods have spin only where it found one. Free molecules and solids were relaxed in rev-vdW-DF2 too, in cells and meshes of their own, and each method has one cutoff for them and the slab. Atoms count as bonded within 1.22 times the sum of their covalent radii plus 0.1 Å, and hollows of different stacking aren't told apart. Wavenumbers are with the slab held still, so by the reduced mass the stretch of a bond to one of its atoms is too low, by up to about half where that atom is much the lighter.", "search": "The learned potential PET-MAD relaxed 112 starts, which were made by bringing the free molecule down onto the face, so a form that lies behind a barrier isn't among them. It then tried 96 changes to the lowest. Another learned potential relaxed 144 more starts. DFT relaxed 4 of the proposed structures. Its metal stayed off the slab. ", "known_errors": ["Against 9 binding energies of H, O and small molecules on Ru, Rh and Ir, derived from measurements, the mean absolute error was 0.33 eV (29% of the mean size) in rev-vdW-DF2, 0.49 (43%) in r²SCAN+rVV10, 0.33 (29%) in optB88-vdW and 0.29 (25%) in RPBE. In rev-vdW-DF2, all of them were too strong. RPBE's error is mostly that of NH₃ and two alkanes, which it binds too weakly or not at all. In rev-vdW-DF2, 7 differences between them of over 0.2 eV (0.61 on average) were 25% off, and 100% had the right sign. So rev-vdW-DF2 missed our pass mark (0.2 eV and 25%, with differences under 50% off and 85% right in sign). Trends between faces are barely tested. No measured case had a halogen, a precursor or a large ligand, or was on Mo or a compound.", "In all 26 whole reactions that were checked against tabulated enthalpies (of metal halides, carbonyls and RuO₄), all four methods put the way from the gaseous precursor to the film too far uphill, by a mean 1.6 to 1.9 eV a molecule (47% to 57% of the mean size). Their spread doesn't show this error, and how it's shared among the steps is unknown.", "A random 75 early fragments were searched again, about three times as hard and from another seed. In rev-vdW-DF2 that found a state over 0.1 eV lower (3% of a mean formation energy) in 6 of them, by at most 0.8 eV. The larger ones among them had had about 50 to 65 starts on PET-MAD, where later ones have 112."], "adsorption_energy_eV": {"reaction": "Ti(N(CH3)2)4(g) → Ti(N(CH3)2)4*", "rev-vdW-DF2": -1.58, "r²SCAN+rVV10": -1.76, "optB88-vdW": -1.74, "RPBE": 0.43, "range": "2.19 eV, 159% of their mean size (0.18 eV without RPBE)", "signs": "differ, but only by RPBE's"}, "formation_energy_eV": {"reaction": "Ti(solid) + 8 CH4(g) + 4 NH3(g) → Ti(N(CH3)2)4* + 10 H2(g)", "rev-vdW-DF2": 4.22, "r²SCAN+rVV10": 4.92, "optB88-vdW": 3.72, "RPBE": 8.16, "range": "4.44 eV, 84% of their mean size (1.20 eV without RPBE)", "signs": "agree"}, "desorption": {"about": "Whole, by detailed balance with an ideal gas, assuming that every collision sticks with no barrier, on 15 sites a nm². It may react sooner. The adsorbate's atoms vibrate harmonically on a rigid slab, with imaginary modes and those under 50 cm⁻¹ raised to that, which understates the entropy of what is loosely bound.", "°C": [200, 300, 400], "rev-vdW-DF2_zero_point_change_on_adsorbing_eV": 0.13, "free_energy_of_adsorption_at_10_Pa_eV": {"rev-vdW-DF2": [0.28, 0.66, 1.02], "r²SCAN+rVV10": [0.11, 0.48, 0.85], "optB88-vdW": [0.13, 0.5, 0.87]}, "log10_rate_constant_per_s": {"rev-vdW-DF2": [6.8, 9.5, 11.3], "r²SCAN+rVV10": [4.9, 7.9, 10.0], "optB88-vdW": [5.1, 8.1, 10.2], "range": [1.9, 1.6, 1.3]}, "unbound_at_this_structure_or_too_weakly_bound_for_a_rate_in": ["RPBE"]}, "in_rev-vdW-DF2": {"bonded": "Ti to 2 Al; N to 1 Al (×2)", "bonds_to_the_slab_Å": {"Ti1–Al(s)": [3.18, 3.18], "N15–Al(s)": [1.98], "N24–Al(s)": [1.98]}, "own_bonds_Å": {"Ti1–N6": 1.9, "C2–N6": 1.45, "N6–C7": 1.45, "Ti1–N15": 2.23, "C11–N15": 1.48, "N15–C16": 1.48, "Ti1–N24": 2.23, "C20–N24": 1.48, "N24–C25": 1.48, "Ti1–N33": 1.9, "C29–N33": 1.45, "N33–C34": 1.45}, "bader_charge_e": -0.68, "bader_charges_e": {"Ti1": 1.8, "C2": 0.31, "N6": -1.09, "C7": 0.34, "C11": 0.31, "N15": -1.36, "C16": 0.31, "C20": 0.31, "N24": -1.36, "C25": 0.31, "C29": 0.31, "N33": -1.09, "C34": 0.34}, "work_function_eV": {"clean": 4.27, "with_it": 3.27}, "largest_move_of_a_slab_atom_Å": 0.28, "wavenumbers_cm-1": "38 54 63 68 71 82 88 117 128 139 157 162 167 203 207 225 229 234 239 252 252 265 279 282 284 307 308 313 318 340 342 368 392 432 456 478 484 558 578 886 887 927 932 1009 1009 1036 1036 1047 1052 1070 1070 1080 1081 1099 1102 1119 1123 1125 1126 1183 1183 1226 1228 1376 1377 1380 1384 1402 1403 1403 1407 1408 1409 1415 1416 1421 1422 1428 1430 1431 1434 1436 1441 1443 1453 1457 1458 2858 2861 2871 2872 2872 2873 2877 2878 2906 2907 2915 2916 2925 2926 2937 2937 2952 2954 2980 2981 2986 2986 3022 3032", "poses_and_their_eV_above_it_on_the_structures_mesh": [["Ti to 2 Al; N to 1 Al (×2)", 0.0], ["Ti to 2 Al and 1 Ti; N to 1 Al (×2)", 0.02], ["Ti to 1 Al; N to 1 Al (×2)", 0.13], ["Ti to 2 Al; N to 1 Al (×2)", 0.13]], "structure_Å": "Ti1 0.00 0.00 2.68; C2 2.39 -1.61 3.25; H3 2.51 -1.40 2.18; H4 3.30 -1.25 3.78; H5 2.34 -2.71 3.36; N6 1.19 -0.98 3.79; C7 0.97 -1.37 5.17; H8 -0.04 -1.10 5.51; H9 1.08 -2.46 5.28; H10 1.70 -0.89 5.84; C11 -2.68 -1.61 2.81; H12 -2.64 -1.53 3.92; H13 -3.19 -0.72 2.42; H14 -3.30 -2.49 2.54; N15 -1.32 -1.75 2.25; C16 -0.79 -3.01 2.80; H17 -0.81 -3.00 3.90; H18 0.24 -3.19 2.47; H19 -1.40 -3.87 2.45; C20 2.66 1.63 2.81; H21 3.28 2.51 2.54; H22 3.18 0.74 2.42; H23 2.63 1.54 3.91; N24 1.30 1.76 2.25; C25 0.77 3.02 2.80; H26 -0.27 3.20 2.47; H27 1.38 3.88 2.45; H28 0.78 3.01 3.91; C29 -2.38 1.61 3.30; H30 -3.29 1.25 3.83; H31 -2.51 1.42 2.22; H32 -2.33 2.71 3.42; N33 -1.18 0.97 3.81; C34 -0.93 1.34 5.19; H35 0.08 1.06 5.51; H36 -1.66 0.85 5.87; H37 -1.04 2.43 5.32; Al(s) -1.24 -1.67 0.28; Al(s) 1.22 1.69 0.28"}, "run_times": ["a search for a fragment's poses with the learned potential PET-MAD (149 atoms): 2,519 s on 16 vCPUs (Intel Xeon).", "relaxations with a learned potential, and not DFT (149 atoms): 48 s on one shared H100.", "rev-vdW-DF2 relaxation of a slab, 5 runs (112 to 149 atoms): 58 to 1,321 s each on 16 vCPUs (AMD EPYC, Intel Xeon).", "rev-vdW-DF2 single point on a slab, with a search for lower electronic states, 4 runs (112 to 149 atoms): 32 to 778 s each on 16 vCPUs (AMD EPYC).", "r²SCAN+rVV10 single point on a slab, with a search for lower electronic states, 2 runs (112 to 149 atoms): 96 to 459 s each on 16 vCPUs (AMD EPYC, Intel Xeon).", "optB88-vdW single point on a slab, with a search for lower electronic states, 2 runs (112 to 149 atoms): 53 to 54 s each on 16 vCPUs (AMD EPYC).", "RPBE single point on a slab, with a search for lower electronic states, 2 runs (112 to 149 atoms): 35 to 116 s each on 16 vCPUs (AMD EPYC, Intel Xeon).", "rev-vdW-DF2 force constants of an adsorbate by finite differences in the DFT code, 7 runs (149 atoms): 708 to 2,881 s each on 16 vCPUs (AMD EPYC, Intel Xeon)."]}